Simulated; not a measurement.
{"series": "Responses to fields and strains: AlN with n Cr on cation sites, in a cell of 48 formula units, stress-free", "what_changes": "the number n", "about": "These values are gathered from the members' own records, and the series may have further members that aren't given here. A pair of members is compared in the methods that have both. The methods disagree on it if two put it in opposite orders, each by more than any stated margin, and it's otherwise too close to tell if one is within that margin. Signs are counted likewise. A percentage is null where the mean size is within the margin. Agreement between methods doesn't show that they're right.", "quantities": [{"quantity": "the wurtzite phase's static permittivity along c", "methods_and_checks": ["DFT, for one domain at 0 K, from structures that the learned potential PET-MAD proposed. Each functional has its own relaxations. Against measurements, the static permittivity of stress-free cells in r²SCAN+rVV10 had errors of −35 to +15% (9 values) in AlN and its alloys."], "members": [{"member": "n = 0 (Al48N48)", "r²SCAN+rVV10": 9.15, "r²SCAN": 9.17, "PBEsol": 9.79, "LDA": 9.53, "HSE06": 9.15}, {"member": "n = 2 (Al46Cr2N48)", "r²SCAN+rVV10": 9.52, "r²SCAN": 9.54, "HSE06": 9.49}, {"member": "n = 4 (Al44Cr4N48)", "note": "Its own record lists a doubt. In r²SCAN+rVV10 and r²SCAN the wurtzite cell would deform if it were wholly free, so its permittivity is only that of a held cell.", "r²SCAN": 10.18, "HSE06": 9.88}, {"member": "n = 8 (Al40Cr8N48)", "note": "Its own record lists a doubt. In r²SCAN+rVV10 and r²SCAN the wurtzite phase's gap is under 0.6 eV, where a functional's error in the gap can weigh heavily on the responses.", "r²SCAN+rVV10": 13.22, "r²SCAN": 13.26, "HSE06": 10.61}, {"member": "n = 12 (Al36Cr12N48)", "note": "No value in r²SCAN+rVV10. Its gap is under 0.3 eV, so no response was calculated.", "HSE06": 12.66}, {"member": "n = 16 (Al32Cr16N48)", "note": "No value in r²SCAN+rVV10. Its gap is under 0.3 eV, so no response was calculated. Its own record lists a doubt. In HSE06 the wurtzite cell would deform if it were wholly free, so its permittivity is only that of a held cell."}, {"member": "n = 20 (Al28Cr20N48)", "note": "No value in r²SCAN+rVV10. Its gap is under 0.3 eV, so no response was calculated. Its own record lists a doubt. In the wurtzite phase the DFT code warned of changed_orbitals, changed_order and unconfirmed_state.", "HSE06": 14.57}, {"member": "n = 24 (Al24Cr24N48)", "note": "No value in r²SCAN+rVV10. Its gap is under 0.3 eV, so no response was calculated."}]}, {"quantity": "the wurtzite phase's e33, in C/m²", "methods_and_checks": ["DFT, for one domain at 0 K, from structures that the learned potential PET-MAD proposed. Each functional has its own relaxations. Against measurements, the constants e of stress-free cells in r²SCAN+rVV10 had errors of −13 to +24% (14 values) in AlN and its alloys."], "members": [{"member": "n = 0 (Al48N48)", "r²SCAN+rVV10": 1.51, "r²SCAN": 1.46, "PBEsol": 1.59, "LDA": 1.64, "HSE06": 1.53}, {"member": "n = 2 (Al46Cr2N48)", "r²SCAN+rVV10": 1.63, "r²SCAN": 1.58, "HSE06": 1.66}, {"member": "n = 4 (Al44Cr4N48)", "note": "No value in r²SCAN+rVV10. It's unstable against some strain, so nothing that rests on its stiffness is given. Its own record lists a doubt. In r²SCAN+rVV10 and r²SCAN the wurtzite cell would deform if it were wholly free.", "HSE06": 1.81}, {"member": "n = 8 (Al40Cr8N48)", "note": "Its own record lists a doubt. In r²SCAN+rVV10 and r²SCAN the wurtzite phase's gap is under 0.6 eV, where a functional's error in the gap can weigh heavily on the responses.", "r²SCAN+rVV10": 1.65, "r²SCAN": 1.59, "HSE06": 2.13}, {"member": "n = 12 (Al36Cr12N48)", "note": "No value in r²SCAN+rVV10. Its gap is under 0.3 eV, so no response was calculated.", "HSE06": 2.31}, {"member": "n = 16 (Al32Cr16N48)", "note": "No value in r²SCAN+rVV10. Its gap is under 0.3 eV, so no response was calculated."}, {"member": "n = 20 (Al28Cr20N48)", "note": "No value in r²SCAN+rVV10. Its gap is under 0.3 eV, so no response was calculated. Its own record lists a doubt. In the wurtzite phase the DFT code warned of changed_orbitals, changed_order and unconfirmed_state.", "HSE06": 3.83}, {"member": "n = 24 (Al24Cr24N48)", "note": "No value in r²SCAN+rVV10. Its gap is under 0.3 eV, so no response was calculated."}], "agreement": {"margin": 0.015, "all methods": {"on_each_member's_sign": {"agree": 3, "disagree": 0}, "on_each_pair's_order": {"agree": 2, "disagree": 0, "too_close_to_tell": 1}}, "r²SCAN+rVV10 against HSE06": {"on_each_member's_sign": {"agree": 3, "disagree": 0}, "on_each_pair's_order": {"agree": 3, "disagree": 0}, "mean_difference": -0.177, "mean_absolute_difference_as_percent_of_the_mean_size": 10.0, "mean_absolute_difference_in_changes_between_members_as_percent_of_their_mean_size": 76.7}, "r²SCAN against HSE06": {"on_each_member's_sign": {"agree": 3, "disagree": 0}, "on_each_pair's_order": {"agree": 2, "disagree": 0, "too_close_to_tell": 1}, "mean_difference": -0.23, "mean_absolute_difference_as_percent_of_the_mean_size": 13.0, "mean_absolute_difference_in_changes_between_members_as_percent_of_their_mean_size": 78.3}}}, {"quantity": "the wurtzite phase's d33 with its plane clamped, in pm/V", "methods_and_checks": ["DFT, for one domain at 0 K, from structures that the learned potential PET-MAD proposed. Each functional has its own relaxations. Against measurements, the constants d of stress-free cells in r²SCAN+rVV10 had errors of −22 to +28% (9 values) in AlN and its alloys."], "members": [{"member": "n = 0 (Al48N48)", "r²SCAN+rVV10": 3.92, "r²SCAN": 3.81, "PBEsol": 4.48, "LDA": 4.43, "HSE06": 4.02}, {"member": "n = 2 (Al46Cr2N48)", "r²SCAN+rVV10": 4.55, "r²SCAN": 4.4, "HSE06": 4.65}, {"member": "n = 4 (Al44Cr4N48)", "note": "No value in r²SCAN+rVV10. It's unstable against some strain, so nothing that rests on its stiffness is given. Its own record lists a doubt. In r²SCAN+rVV10 and r²SCAN the wurtzite cell would deform if it were wholly free.", "HSE06": 5.52}, {"member": "n = 8 (Al40Cr8N48)", "note": "Its own record lists a doubt. In r²SCAN+rVV10 and r²SCAN the wurtzite phase's gap is under 0.6 eV, where a functional's error in the gap can weigh heavily on the responses. The wurtzite phase's softest strain has a modulus of 63 GPa in r²SCAN+rVV10, 60 GPa in r²SCAN and 30 GPa in HSE06, so the constants d that involve it are uncertain.", "r²SCAN+rVV10": 5.76, "r²SCAN": 5.51, "HSE06": 7.71}, {"member": "n = 12 (Al36Cr12N48)", "note": "No value in r²SCAN+rVV10. Its gap is under 0.3 eV, so no response was calculated. Its own record lists a doubt. The wurtzite phase's softest strain has a modulus of 11 GPa in HSE06, so the constants d that involve it are uncertain.", "HSE06": 9.45}, {"member": "n = 16 (Al32Cr16N48)", "note": "No value in r²SCAN+rVV10. Its gap is under 0.3 eV, so no response was calculated."}, {"member": "n = 20 (Al28Cr20N48)", "note": "No value in r²SCAN+rVV10. Its gap is under 0.3 eV, so no response was calculated. Its own record lists a doubt. In the wurtzite phase the DFT code warned of changed_orbitals, changed_order and unconfirmed_state.", "HSE06": 32.79}, {"member": "n = 24 (Al24Cr24N48)", "note": "No value in r²SCAN+rVV10. Its gap is under 0.3 eV, so no response was calculated."}], "agreement": {"margin": 0.05, "all methods": {"on_each_member's_sign": {"agree": 3, "disagree": 0}, "on_each_pair's_order": {"agree": 3, "disagree": 0}}, "r²SCAN+rVV10 against HSE06": {"on_each_member's_sign": {"agree": 3, "disagree": 0}, "on_each_pair's_order": {"agree": 3, "disagree": 0}, "mean_difference": -0.717, "mean_absolute_difference_as_percent_of_the_mean_size": 13.1, "mean_absolute_difference_in_changes_between_members_as_percent_of_their_mean_size": 50.1}, "r²SCAN against HSE06": {"on_each_member's_sign": {"agree": 3, "disagree": 0}, "on_each_pair's_order": {"agree": 3, "disagree": 0}, "mean_difference": -0.887, "mean_absolute_difference_as_percent_of_the_mean_size": 16.2, "mean_absolute_difference_in_changes_between_members_as_percent_of_their_mean_size": 53.9}}}, {"quantity": "the wurtzite phase's thickness coupling kt², in %", "methods_and_checks": ["DFT, for one domain at 0 K, from structures that the learned potential PET-MAD proposed. Each functional has its own relaxations. Against measurements, the coupling of stress-free cells in r²SCAN+rVV10 had errors of −4 to +94% (7 values) in AlN and its alloys."], "members": [{"member": "n = 0 (Al48N48)", "r²SCAN+rVV10": 6.8, "r²SCAN": 6.4, "PBEsol": 7.6, "LDA": 7.9, "HSE06": 7.1}, {"member": "n = 2 (Al46Cr2N48)", "r²SCAN+rVV10": 8.1, "r²SCAN": 7.6, "HSE06": 8.4}, {"member": "n = 4 (Al44Cr4N48)", "note": "No value in r²SCAN+rVV10. It's unstable against some strain, so nothing that rests on its stiffness is given. Its own record lists a doubt. In r²SCAN+rVV10 and r²SCAN the wurtzite cell would deform if it were wholly free.", "HSE06": 10.3}, {"member": "n = 8 (Al40Cr8N48)", "note": "Its own record lists a doubt. In r²SCAN+rVV10 and r²SCAN the wurtzite phase's gap is under 0.6 eV, where a functional's error in the gap can weigh heavily on the responses.", "r²SCAN+rVV10": 7.5, "r²SCAN": 6.9, "HSE06": 14.8}, {"member": "n = 12 (Al36Cr12N48)", "note": "No value in r²SCAN+rVV10. Its gap is under 0.3 eV, so no response was calculated.", "HSE06": 16.3}, {"member": "n = 16 (Al32Cr16N48)", "note": "No value in r²SCAN+rVV10. Its gap is under 0.3 eV, so no response was calculated."}, {"member": "n = 20 (Al28Cr20N48)", "note": "No value in r²SCAN+rVV10. Its gap is under 0.3 eV, so no response was calculated. Its own record lists a doubt. In the wurtzite phase the DFT code warned of changed_orbitals, changed_order and unconfirmed_state.", "HSE06": 49.3}, {"member": "n = 24 (Al24Cr24N48)", "note": "No value in r²SCAN+rVV10. Its gap is under 0.3 eV, so no response was calculated."}], "agreement": {"margin": 0.15, "all methods": {"on_each_member's_sign": {"agree": 3, "disagree": 0}, "on_each_pair's_order": {"agree": 2, "disagree": 1}}, "r²SCAN+rVV10 against HSE06": {"on_each_member's_sign": {"agree": 3, "disagree": 0}, "on_each_pair's_order": {"agree": 2, "disagree": 1}, "mean_difference": -2.63, "mean_absolute_difference_as_percent_of_the_mean_size": 26.1, "mean_absolute_difference_in_changes_between_members_as_percent_of_their_mean_size": 90.9}, "r²SCAN against HSE06": {"on_each_member's_sign": {"agree": 3, "disagree": 0}, "on_each_pair's_order": {"agree": 2, "disagree": 1}, "mean_difference": -3.13, "mean_absolute_difference_as_percent_of_the_mean_size": 31.0, "mean_absolute_difference_in_changes_between_members_as_percent_of_their_mean_size": 93.5}}}, {"quantity": "the wurtzite phase's C33, in GPa", "methods_and_checks": ["DFT, for one domain at 0 K, from structures that the learned potential PET-MAD proposed. Each functional has its own relaxations. Against measurements, the stiffness of stress-free cells in r²SCAN+rVV10 had errors of −16 to +14% (19 values) in AlN and its alloys."], "members": [{"member": "n = 0 (Al48N48)", "r²SCAN+rVV10": 384.0, "r²SCAN": 384.0, "PBEsol": 354.0, "LDA": 371.0, "HSE06": 381.0}, {"member": "n = 2 (Al46Cr2N48)", "r²SCAN+rVV10": 358.0, "r²SCAN": 359.0, "HSE06": 356.0}, {"member": "n = 4 (Al44Cr4N48)", "note": "No value in r²SCAN+rVV10. It's unstable against some strain, so nothing that rests on its stiffness is given. Its own record lists a doubt. In r²SCAN+rVV10 and r²SCAN the wurtzite cell would deform if it were wholly free.", "HSE06": 328.0}, {"member": "n = 8 (Al40Cr8N48)", "note": "Its own record lists a doubt. In r²SCAN+rVV10 and r²SCAN the wurtzite phase's gap is under 0.6 eV, where a functional's error in the gap can weigh heavily on the responses.", "r²SCAN+rVV10": 286.0, "r²SCAN": 288.0, "HSE06": 276.0}, {"member": "n = 12 (Al36Cr12N48)", "note": "No value in r²SCAN+rVV10. Its gap is under 0.3 eV, so no response was calculated.", "HSE06": 244.0}, {"member": "n = 16 (Al32Cr16N48)", "note": "No value in r²SCAN+rVV10. Its gap is under 0.3 eV, so no response was calculated."}, {"member": "n = 20 (Al28Cr20N48)", "note": "No value in r²SCAN+rVV10. Its gap is under 0.3 eV, so no response was calculated. Its own record lists a doubt. In the wurtzite phase the DFT code warned of changed_orbitals, changed_order and unconfirmed_state.", "HSE06": 117.0}, {"member": "n = 24 (Al24Cr24N48)", "note": "No value in r²SCAN+rVV10. Its gap is under 0.3 eV, so no response was calculated."}], "agreement": {"margin": 1.5, "all methods": {"on_each_member's_sign": {"agree": 3, "disagree": 0}, "on_each_pair's_order": {"agree": 3, "disagree": 0}}, "r²SCAN+rVV10 against HSE06": {"on_each_member's_sign": {"agree": 3, "disagree": 0}, "on_each_pair's_order": {"agree": 3, "disagree": 0}, "mean_difference": 5.0, "mean_absolute_difference_as_percent_of_the_mean_size": 1.5, "mean_absolute_difference_in_changes_between_members_as_percent_of_their_mean_size": 7.6}, "r²SCAN against HSE06": {"on_each_member's_sign": {"agree": 3, "disagree": 0}, "on_each_pair's_order": {"agree": 3, "disagree": 0}, "mean_difference": 6.0, "mean_absolute_difference_as_percent_of_the_mean_size": 1.8, "mean_absolute_difference_in_changes_between_members_as_percent_of_their_mean_size": 8.6}}}]}